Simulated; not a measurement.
{"formula": "Y2ZrSe5", "space_group": "Pnma", "property": "spin–orbit splittings at the band edges", "method": {"name": "r²SCAN with spin–orbit coupling", "program": "dft", "known_error": "In our tests on 11 semiconductors with no atom heavier than tellurium, r²SCAN's split-off energies were typically 5% under the measured ones (in Carrier and Wei, arXiv:cond-mat/0403409), while its gaps are usually too narrow, and its spin splittings have had only one test against measurement (Sakano et al., arXiv:1205.3005)."}, "notes": ["The bands, and so the gap, were made self-consistent with spin–orbit coupling, with no atom moved.", "The crystal has an inversion, which with time reversal keeps every level twofold, so no band's spins are split.", "The remaining notes are on the crystal's structure and ground state.", "The gap in r²SCAN is typically 20 to 30% too narrow, by our tests."], "caution": "Some of these results are doubtful; see the notes after them.", "values": {"r²SCAN_gap_without_the_coupling_eV": 1.24, "r²SCAN_gap_with_the_coupling_eV": 1.16, "valence_top_at": "Γ", "conduction_bottom_at": "Γ", "valence_spin_splitting_meV": 0, "valence_spin_splitting_coefficient_α_eV_Å": 0, "conduction_spin_splitting_meV": 0, "conduction_spin_splitting_coefficient_α_eV_Å": 0}, "structure": {"cell": {"a": 12.2, "b": 8.078, "c": 7.62}, "sites": [["Y", "8d", 0.1802, 0.0042, 0.0191], ["Zr", "4c", 0.4952, 0.25, 0.0792], ["Se", "4c", 0.2081, 0.25, 0.3076], ["Se", "4c", 0.3206, 0.25, 0.8284], ["Se", "4c", 0.4972, 0.25, 0.4495], ["Se", "8d", 0.096, 0.0372, 0.6597]], "relaxed_in": "r²SCAN", "starting_structure": "a guess, made by putting other elements into another crystal's structure, and relaxing or resizing it with learned potentials"}, "ground_state": {"method": "r²SCAN", "program": "dft", "energy_above_hull_meV_per_atom": 42, "magnetic_order": "none"}, "notes_on_the_results": {"notes": ["Without the coupling, the valence edge at Γ has three levels within 324 meV. With it, the second pair of levels there lies 190 meV lower than the first, and the third 550 meV lower. The closest fit to one threefold level has a split-off energy of 392 meV. That doesn't count as a value, since levels so far apart may be unrelated, and fit by chance.", "Without the coupling, the conduction edge isn't a threefold level that lies clear of the other bands, so it gets no split-off energy."]}, "run_times": {"this_property": ["r²SCAN+SOC single point with band energies (32 atoms, 18 k-points, with a search for the band edges over many further k-points): 66 s on 16 vCPUs (AMD EPYC)."]}}